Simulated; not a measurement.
{"formula": "YCrO4", "space_group": "I4_1/a", "property": "lattice thermal conductivity", "of": {"temperature_K": 600}, "method": {"name": "the phonons' Boltzmann equation with three-phonon, four-phonon and isotope scattering but none by spins, and wave-like tunnelling between branches, on forces from r²SCAN+U", "program": "The DFT code, phono3py 4.13 and FourPhonon 1.3, with our own scripts for the force constants", "known_error": "Our test against measurement left out runs that failed such a check."}, "notes": ["The crystal is taken as perfectly ordered, and any mixing of its elements on one kind of site, as in a solid solution, would usually lower the conductivity, and greatly if their masses differ widely.", "The forces are those of the antiferromagnetic state that was calculated, at 0 K. Heat that the spins carry is left out, and so is their scattering of phonons. That scattering would lower the lattice's part, above all where the spins are disordered. In our test at 300 K, MnF₂, MnO and MnTe, and NiO and Fe₂O₃ with a U, came out at 0.7 to 1.4 times their measured conductivities, but Cr₂O₃ at 3.4 times.", "Wavevectors q are in the reciprocal axes of the conventional cell.", "The remaining notes are on the crystal's structure and ground state.", "A real form can lie above another if it is made at high pressure or temperature. DFT can also misrank two forms, as r²SCAN puts rutile above anatase, and hcp Co above bcc.", "r²SCAN+U can choose the wrong magnetic order, or give one to a crystal that really has none."], "caution": "Some of these results are doubtful; see the notes after them.", "structure": {"origin_choice": 2, "cell": {"a": 5.002, "c": 11.254}, "sites": [["Y", "4a", 0, 0.25, 0.125], ["Cr", "4b", 0, 0.25, 0.625], ["O", "16f", 0.1428, 0.0069, 0.2976]], "relaxed_in": "r²SCAN+U (U = 1 eV on Cr)", "starting_structure": "a calculated one from the Materials Project"}, "values": {"conductivity_W_per_m_K": null}, "ground_state": {"method": "r²SCAN+U", "program": "dft", "energy_above_hull_meV_per_atom": 10, "magnetic_order": "antiferromagnetic", "kind_of_order_is_decided_in_this_method": false}, "notes_on_the_results": {"notes": ["The conductivity isn't settled, since the fitted force constants miss the harmonic forces by 6.1%, where the limit is 5%. That is a failure of the fit, which in a magnet or a metal can come of the electrons changing their state as the atoms move.", "The solution itself came to 3.86 W/(m K), as a mean over directions. That and the figures below may be far off, and count as no values. The force constants were fitted to the forces in 118 randomly displaced supercells, with Born charges found by perturbation theory with PBEsol+U, on the crystal as relaxed in that, with a U of 2.8 eV on Cr.", "By direction, the solution came to 4.23 W/(m K) in the plane of a and b, and 3.11 along c.", "The heat capacity is 3.23 MJ/(m³ K). In displacements as large as classical thermal motion's, the cubic forces are 22% of the harmonic ones. The strongest bonds set that figure, which says little of a loosely held atom. Over all the modes, most of which carry little heat, the phonons' widths are on average 3.3% of their frequencies. Four-phonon collisions make 7% of the scattering of those that carry the heat.", "Half of the heat is carried by phonons below 88 cm⁻¹, and nine tenths below 311, in a spectrum that reaches 896 and whose widest gap runs from 493 to 675. Half is carried by free paths of over 9.6 nm, in modes that hold 1.4% of the heat capacity. Half is carried by phonons that are faster than 3.3 km/s, and half by those that live longer than 2.7 ps. These medians follow whichever modes still carry the heat, so more scattering can raise them.", "By frequency, in steps of 100 cm⁻¹ from zero, the shares of the heat are 57, 26, 7, 3, 2, 0, 0 and 4%, with 2% above 800. By branch, counted from the lowest at each wavevector, the first 6 carry 25, 24, 21, 2, 3 and 2%, and the other 30 together 22%.", "These are the 8 modes with the largest shares of the heat on this mesh of 810 wavevectors, each with its number of equivalent wavevectors, its frequency, speed and lifetime, and their joint share: branch 3 at q = (1/9, 0, 0), ×4, 55 cm⁻¹, 7.4 km/s, 8.8 ps, 4.3%; branch 2 at q = (1/9, 0, 0), ×4, 28 cm⁻¹, 4.7 km/s, 21 ps, 4.1%; branch 3 at q = (1/9, 0, 1/5), ×8, 65 cm⁻¹, 6.8 km/s, 4.4 ps, 2.8%; branch 1 at q = (1/9, 0, 1/5), ×8, 32 cm⁻¹, 3.5 km/s, 15 ps, 2.6%; branch 2 at q = (1/9, 0, 1/5), ×8, 38 cm⁻¹, 4.0 km/s, 11 ps, 2.4%; branch 1 at q = (1/9, 1/9, 0), ×4, 36 cm⁻¹, 4.3 km/s, 15 ps, 2.0%; branch 3 at q = (1/9, 1/9, 1/5), ×8, 84 cm⁻¹, 6.5 km/s, 3.1 ps, 1.7%; branch 3 at q = (0, 0, 1/5), ×2, 40 cm⁻¹, 6.6 km/s, 12 ps, 1.7%. The modes nearest Γ also stand for the longer waves that the mesh misses, so their shares, and those of the lowest frequencies, depend on the mesh.", "It would be 6% higher without four-phonon scattering, the same with one isotope of each element, and the same by relaxation times. Tunnelling between modes gives 15% of it, or 0.57 W/(m K), which is left out of the shares of the heat above. Our own correction for the longest sound waves, which phono3py's mesh samples poorly, gives 10% of the conductivity. In grains of 100 nm, whose walls scatter every phonon, it is 3.31 W/(m K), or 86% as much. Of the heat in those grains, tunnelling aside, half is carried below 100 cm⁻¹ and nine tenths below 370, and the lowest three branches carry 65%. With the bulk crystal's tunnelling, the conductivity within such a grain is 3.61 W/(m K) along a, 3.61 along b and 2.71 along c. Tunnelling isn't calculated again for the mean values without four-phonon scattering, with one isotope of each element and in grains, but is held at 0.57 W/(m K).", "By the fitted force constants, the lowest optical mode at Γ is 148 cm⁻¹, moving the atoms mostly perpendicular to c, with 75% of its kinetic energy on Y, 13% on O and 12% on Cr; and the lowest mode of the waves that double the cell, at the zone-boundary point q = (0, 0, 1), is 88 cm⁻¹, moving the atoms mostly perpendicular to c, with 54% of its kinetic energy on Y, 24% on Cr and 22% on O.", "A separate calculation of its harmonic spectrum, by frozen waves, found no imaginary mode at its own wavevectors.", "The remaining notes are on the crystal's structure and ground state.", "The crystal lies 10 meV per atom above another structure of this formula, a measured one (COD 1008143) in space group I4_1/amd.", "The magnetic order is undecided, since the lowest states are too close to rank with confidence.", "The gap depends on the order: in r²SCAN+U and on the same k-points, another state, with a net moment of 1.0 μB per formula unit, has a gap that is 0.28 eV narrower.", "In our tests on oxides of tetravalent or pentavalent Cr, so narrow a gap in r²SCAN with a U was typically a quarter of HSE06's. So it may be several times too narrow, though the only one that we could set against measurement was too wide."]}, "run_times": {"this_property": ["Drawing of randomly displaced supercells: 2 s on 4 vCPUs (AMD EPYC).", "r²SCAN+U single point, 122 runs (spin-polarised): from 23 s (36 atoms, 16 k-points) to 2.3 min (60 atoms, 12 k-points) on 16 vCPUs, summing to 1.7 h.", "PBEsol+U single point, 5 runs (12 atoms, spin-polarised): from 7 s (36 k-points, light settings) to 22 s (288 k-points) on 4 vCPUs (AMD EPYC), summing to 66 s.", "PBEsol+U search for the lowest filling of the orbitals, 2 runs (12 atoms, 16 k-points, spin-polarised, light settings): 3 to 17 s each on 4 vCPUs (AMD EPYC).", "PBEsol+U relaxation (12 atoms, 128 k-points, spin-polarised, 5 steps): 13 s on 16 vCPUs (AMD EPYC).", "PBEsol+U single point with band energies (12 atoms, 288 k-points, bands at 143 k-points, spin-polarised): 20 s on 16 vCPUs (AMD EPYC).", "PBEsol+U single point with band energies (12 atoms, 288 k-points, bands at 21 k-points, spin-polarised): 26 s on 4 vCPUs (AMD EPYC).", "PBEsol+U DFPT permittivity and Born charges with their ground state (12 atoms, 200 k-points, 480-point k-mesh for the field's response in a reduced basis, 1,120-point k-mesh for the sum of the electric susceptibility, spin-polarised): 7.2 min on 16 vCPUs (AMD EPYC).", "phono3py and FourPhonon, phonon Boltzmann transport with three-phonon scattering and randomly sampled four-phonon processes, after a fit of force constants to given forces (12 atoms, 810 three-phonon q-points): 3.4 min on 16 vCPUs (AMD EPYC).", "Together these used 31 vCPU-hours."]}}